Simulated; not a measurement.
{"formula": "MnIrPtGa", "space_group": "I-4m2", "property": "relaxed structure and formation energy", "method": {"name": "r²SCAN", "program": "our DFT code", "known_error": "On magnetic metals in our tests, it missed measured formation enthalpies by 0.08 eV per atom and volumes by 2% on average. Its competing phases and elements may have used any of our builds. Put on one zero, their energies agreed within 0.13 meV per atom in nine of ten, but about one magnetic run in fifty ended in another state."}, "notes": ["A learned potential took the relaxation's first steps, and DFT finished it. No distortion of lower symmetry was looked for, except any that an order of spins or orbitals brings, so the crystal may be unstable against one.", "The values with spin–orbit coupling rest on a further run, with no atom moved and the spins started along c. All the others leave it out. In our tests on six compounds, our DFT code and VASP differed by 0.01 eV per atom on average in the coupling's effect on the formation energy.", "The hull is built from a list of measured and predicted phases of these elements, in the same method. Most of those were relaxed by a learned potential and then loosely by DFT, which in a few left the potential's cell as it was.", "In our tests the cohesive energies of 22 transition metals missed by 0.4 eV per atom on average, and a compound carries its elements' errors in proportion.", "The states at the Fermi level are averaged over about 0.1 eV.", "Our list of phases has no other structure of this formula, so none was compared.", "r²SCAN can give a metal moments that are too large, or that the real one lacks, and can choose the wrong order."], "structure": {"cell": {"a": 4.043, "c": 6.967}, "sites": [["Mn", "2a", 0, 0, 0], ["Ir", "2c", 0, 0.5, 0.25], ["Pt", "2d", 0, 0.5, 0.75], ["Ga", "2b", 0, 0, 0.5]], "relaxed_in": "r²SCAN", "before_relaxation": {"source": "a calculated one from the Alexandria database", "space_group": "I-4m2", "cell": {"a": 4.083, "c": 6.963}, "sites": [["Mn", "2a", 0, 0, 0], ["Ir", "2c", 0, 0.5, 0.25], ["Pt", "2d", 0, 0.5, 0.75], ["Ga", "2b", 0, 0, 0.5]]}}, "values": {"formation_energy_eV_per_atom": -0.609, "energy_above_hull_meV_per_atom": 9, "cohesive_energy_eV_per_atom": 5.33, "band_gap_eV": 0.0, "states_at_fermi_level_per_eV_per_atom": 0.2, "unenhanced_sommerfeld_coefficient_mJ_per_K2_per_mol_of_atoms": 0.48, "density_g_per_cm3": 14.93, "volume_Å3_per_atom": 14.23, "magnetic_order": "antiferromagnetic", "kind_of_order_is_decided_in_this_method": true, "net_moment_μB_per_formula_unit": 0.0, "formation_energy_with_spin_orbit_eV_per_atom": -0.587, "band_gap_with_spin_orbit_eV": 0.0, "states_at_fermi_level_with_spin_orbit_per_eV_per_atom": 0.2, "dimensions_of_bonding": 3, "is_polar": false, "nearest_neighbours_Å": {"Ir–Ga": 2.67, "Mn–Ir": 2.67, "Mn–Pt": 2.67}, "neighbours": {"Mn": "4 Ir at 2.67 Å, 4 Pt at 2.67 Å and 4 Ga at 2.86 Å [cuboctahedron]", "Ir": "4 Mn at 2.67 Å, 4 Ga at 2.67 Å and 4 Pt at 2.86 Å [cuboctahedron]", "Pt": "4 Mn at 2.67 Å, 4 Ga at 2.67 Å and 4 Ir at 2.86 Å [cuboctahedron]", "Ga": "4 Ir at 2.67 Å, 4 Pt at 2.67 Å and 4 Mn at 2.86 Å [cuboctahedron]"}, "lowest_mixture_of_other_formulas": [{"formula": "MnIr4Ga3", "space_group": "I4/mmm", "share_of_atoms": 0.5, "formation_energy_eV_per_atom": -0.489, "structure_is_by_analogy": true}, {"formula": "MnPt", "space_group": "P4/mmm", "share_of_atoms": 0.375, "formation_energy_eV_per_atom": -0.76, "structure_is_from": "the Materials Project"}, {"formula": "PtGa", "space_group": "P6_3/mmc", "share_of_atoms": 0.125, "formation_energy_eV_per_atom": -0.708, "structure_is_from": "Alexandria"}], "energy_above_that_mixture_meV_per_atom": 9}, "notes_on_the_results": {"notes": ["The formation energy is relative to antiferromagnetic δ-Mn (lower in r²SCAN than its usual form), fcc Ir, fcc Pt and α-Ga.", "Its electrons could fill whole bands, but these overlap the next by at least 1.56 eV."]}, "run_times": {"relaxation_and_ground_state": ["The learned potential PET-OMat, first guess at the structure, which DFT may not use (4 atoms): 9 s on 4 vCPUs (AMD EPYC).", "Our DFT code, r²SCAN single point, 9 runs (spin-polarised): from 7 s (4 atoms, 144 k-points) to 38 s (16 atoms, 200 k-points, light settings) on 4 vCPUs, summing to 3.2 min.", "Our DFT code, r²SCAN single point, 2 runs (spin-polarised, light settings): 9 s (8 atoms, 500 k-points) and 14 s (16 atoms, 216 k-points) on 16 vCPUs (AMD EPYC).", "Our DFT code, r²SCAN relaxation (4 atoms, 9×9×9 k-mesh, spin-polarised, 5 steps): 19 s on 4 vCPUs (AMD EPYC).", "Our DFT code, r²SCAN relaxation, 4 runs (spin-polarised): from 14 s (8 atoms, 384 k-points, 5 steps) to 30 s (8 atoms, 392 k-points, 6 steps) on 16 vCPUs (AMD EPYC), summing to 79 s.", "Our DFT code, r²SCAN single point with band energies (8 atoms, 720 k-points, bands at 175 k-points, spin-polarised): 20 s on 16 vCPUs (AMD EPYC).", "Our DFT code, r²SCAN single point with density of states (8 atoms, 245 k-points, 1,960-point k-mesh for the density of states, spin-polarised): 19 s on 16 vCPUs (AMD EPYC).", "Our DFT code, r²SCAN+SOC single point with density of states (8 atoms, 245 k-points, 1,960-point k-mesh for the density of states): 27 s on 16 vCPUs (AMD EPYC).", "Together these used 60 vCPU-minutes."]}}